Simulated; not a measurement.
{"formula": "MgFeTeO6", "space_group": "P312", "property": "refractive index and optical absorption", "method": {"name": "r²SCAN+U by independent particles, moved to HSE06's gap, without excitons, local fields, phonons or spin–orbit coupling", "program": "dft", "known_error": "We have no test on magnets, and in our tests on 54 other crystals with direct gaps over 1.2 eV, it missed the refractive index measured below the gap by 3% on average."}, "notes": ["The onsets share the error of HSE06's gap. In our tests on 44 magnetic insulators of 3d metals, HSE06 missed the measured gap, mostly an edge of absorption, by 0.7 eV on average, and was usually too wide.", "The remaining notes are on the crystal's structure and ground state.", "In our tests on oxides, the gap in r²SCAN with a U missed measured ones by 0.5 eV on average, and was about as often too wide as too narrow.", "r²SCAN+U can choose the wrong magnetic order, or give one to a crystal that really has none."], "caution": "Some of these results are doubtful; see the notes after them.", "structure": {"cell": {"a": 5.022, "c": 4.543}, "sites": [["Mg", "1a", 0, 0, 0], ["Fe", "1d", "1/3", "2/3", 0.5], ["Te", "1f", "2/3", "1/3", 0.5], ["O", "6l", -0.0023, 0.3539, 0.7313]], "relaxed_in": "r²SCAN+U (U = 2.5 eV on Fe)", "starting_structure": "a guess, made by putting other elements into a structure that a learned potential had relaxed, and scaling its cell"}, "values": {"refractive_index_at_long_wavelengths": 2.25, "electronic_permittivity": 5.07, "refractive_index_at_589_nm": 2.44, "refractive_index_at_589_nm_by_polarisation": {"across c": 2.53, "along c": 2.24}, "birefringence_at_long_wavelengths": 0.492, "birefringence_at_589_nm": 0.984, "abbe_number": null, "onset_of_direct_absorption_at_1_per_μm_eV": 1.96, "onset_above_band_gap_eV": 0.12, "onset_of_direct_absorption_at_10_per_μm_eV": 2.07, "direct_absorption_at_589_nm_per_μm": 10, "efficiency_of_an_ideal_solar_cell_0.5_μm_thick_by_direct_absorption_percent": 20.4}, "ground_state": {"method": "r²SCAN+U", "program": "dft", "energy_above_hull_meV_per_atom": 101, "magnetic_order": "antiferromagnetic"}, "notes_on_the_results": {"notes": ["Every transition is moved up by 1.18 eV, which makes the least direct gap 1.96 eV, as in HSE06. The band gap in HSE06 is 1.84 eV, and without phonons nothing is absorbed between the two.", "The transition across r²SCAN+U's least direct gap is weak: its Kane energy 2|p|²/m is 0.03 eV, as a mean over polarisations (0.03 across c and 0.02 along c). No transition at that point up to 3.0 eV higher has a mean Kane energy of 1 eV.", "The polarisations' onsets lie close together: their spread, from where one reaches 1 per μm to where all do, is 0.01 eV.", "Up to 9 eV, the mean ε₂, smoothed, has 6 peaks, of which the lowest in energy and the most prominent are 1.6 at 2.1 eV, 3.3 at 2.6 eV, 4.6 at 4.1 eV and 4.1 at 4.7 eV.", "Light of 589 nm lies above the direct gap, so the index there is the real part of a complex one, which we haven't tested and which can change fast with the wavelength. The mean index rises by 0.3881 from 656 to 486 nm, for an Abbe number of 3.6, which doesn't count, since the crystal absorbs at or near those wavelengths.", "Sunlight (AM1.5G) offers 18.5 mA/cm² above the band gap of 1.84 eV, of which a film 500 nm thick on a mirror, with no reflection at its front, absorbs 14.5 by direct transitions. With only the radiative loss of a perfect absorber with that gap, a film's efficiency would be 20.4%. That is as uncertain as the absorption near the edge.", "The shift exceeds the gap that it corrects, so the strength of the absorption near the edge is uncertain. Where that absorption is strong, the index is uncertain too, even at long wavelengths. In a magnet one shift for all transitions is crude, and those within an ion's own shell, which colour many such crystals, are missing. Its magnetic order, with its orbitals, has less symmetry than the given structure, and so adds to any difference between polarisations. Domains, or warmth, would average that part out. If p, d or f levels of Te form a band edge, spin–orbit coupling mixes them, which can brighten a weak or forbidden transition, though not one that parity forbids.", "The order of its spins splits polarisations that the given structure makes alike, so the spread of the onsets is unsure, and the birefringence may owe something to that order.", "The remaining notes are on the crystal's structure and ground state.", "In its magnetic order, a distortion strains the crystal by up to 2.6% and shifts atoms by up to 0.07 Å, which is averaged out in the structure that is given."]}, "run_times": {"this_property": ["HSE06 single point with band energies (18 atoms, 36 k-points, bands at 8 k-points, spin-polarised): 94 s on 16 vCPUs (AMD EPYC).", "r²SCAN+U single point with independent-particle optics, 2 runs (18 atoms, 180 k-points, spin-polarised): 43 s (1 k-point for the optics, 33 empty bands) and 13 min (57 empty bands) on 16 vCPUs (AMD EPYC).", "Together these used 4.2 vCPU-hours."]}}